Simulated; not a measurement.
{"material": "amorphous Ga₀.₆Ge₀.₄O₁.₂₄N₀.₃₁ on GaN", "family": "amorphous insulators on GaN and silicon carbide", "design": {"channel": "GaN", "host": "Ga", "guest": "Ge", "share": 0.4, "nitrogen": 0.2}, "what": "one periodic stack of amorphous Ga₀.₆Ge₀.₄O₁.₂₄N₀.₃₁ and GaN(0001), with two interfaces", "formula": "Ga150Ge20H18N136O70", "method": "Quenched from the melt with the learned potential PET-MAD, and partly relaxed in r²SCAN with the channel's inner planes held. The barriers use this stack's line-up, HSE06 edges for the channel, and dielectric-dependent PBE0 edges for the vibrating glass. The channel is two mirrored halves, whose backs are capped with hydrogen and face each other across a gap.", "check_against_measurements": {"summary": "Barriers for holes were compared with 18 photoemission values from three groups, mostly of simple oxides on GaN. A change of insulator within one group's values was 0.63 eV off, against 1.03 eV for predicting no change, but among the metal oxides alone it was hardly better than predicting no change. Barriers for electrons failed the same check (1.6 eV off, no better than no change), and oxynitrides, the interface's own dipole and the other properties are unchecked.", "properties": {"barrier for holes": {"bar": "missed, with an error in a change of 0.63 eV, where 0.5 was allowed and predicting no change gives 1.03", "least_change_taken_as_resolved": "0.65 eV"}}, "failed": {"barrier for electrons": "an error in a change of 1.63 eV, against a bar of 0.50 and 1.60 for predicting no change"}}, "known_limit": "Against 12 measured cases on GaN and SiC, ten of this method's conduction edges were within about 0.8 eV, as often high as low. MgO's was about 3 eV too low, and that of an oxide of Al and Ti 1.5 eV too high. So a change in the barrier for electrons between insulators was no better than predicting none.", "caveats": ["By our own rule, a cell is partly crystallised if its cations' strongest Bragg peak is over half a perfect crystal's. Glassy ones have 0.15 to 0.4 of it, and some lie between.", "The hybrid's gaps of these glasses can miss those of real films by about 2 eV either way. Silica's is 9.9 eV against a measured 8.9 (Afanas'ev and Stesmans, 2000), and MgO's barriers on GaN are 2.3 eV for holes and 0.1 for electrons, against a measured 1.2 and 2.8 (Supardan and colleagues, 2019)."], "against_photoemission": "This very pair wasn't compared. In the check's Ga₂O₃ on GaN, the insulator's conduction edge over the channel's valence edge is 0.38 eV below one group's measured value, and the barrier for holes is within 0.1 eV of one group's measured value. Nitrogen moves the valence edge, and this design may miss by another amount.", "quench_ps": 13.8, "partly_crystallised": false, "strongest_bragg_peak_of_the_cations": 0.272, "barriers_ev": {"electrons": 0.98, "holes": 0.122}, "r2scan_gap_at_one_k_point_ev": 1.01, "largest_force_left_ev_angstrom": 0.175, "structure_from_learned_potential": {"lattice_angstrom": [[9.567, 5.524, 0.0], [-9.567, 5.524, 0.0], [0.0, 0.0, 48.26]], "sites_fractional": [["Ga", 0.0007, 0.4988, 0.5821], ["Ga", 0.1617, 0.8272, 0.5801], ["Ga", 0.999, 0.0002, 0.5799], ["Ga", 0.1662, 0.3311, 0.5796], ["Ga", 0.3311, 0.6688, 0.5826], ["Ga", 0.336, 0.1616, 0.5809], ["Ga", 0.499, 0.502, 0.5799], ["Ga", 0.667, 0.8292, 0.5828], ["Ga", 0.4987, 0.9965, 0.5798], ["Ga", 0.6643, 0.3337, 0.5797], ["Ga", 0.8309, 0.6644, 0.583], ["Ga", 0.8251, 0.1678, 0.5835], ["N", 0.165, 0.662, 0.5673], ["N", 0.3302, 0.9935, 0.5673], ["N", 0.1686, 0.1649, 0.5679], ["N", 0.3303, 0.5005, 0.5684], ["N", 0.5019, 0.83, 0.568], ["N", 0.4964, 0.3329, 0.5675], ["N", 0.6683, 0.6674, 0.5675], ["N", 0.831, 0.0025, 0.5697], ["N", 0.6649, 0.1674, 0.5673], ["N", 0.835, 0.5007, 0.5684], ["N", 0.9963, 0.832, 0.5682], ["N", 0.996, 0.3283, 0.569], ["Ga", 0.1668, 0.6656, 0.5274], ["Ga", 0.333, 0.9989, 0.5272], ["Ga", 0.1673, 0.1663, 0.5273], ["Ga", 0.3333, 0.501, 0.5276], ["Ga", 0.5004, 0.8323, 0.5278], ["Ga", 0.4995, 0.3334, 0.5272], ["Ga", 0.6677, 0.6676, 0.5275], ["Ga", 0.8322, 0.0005, 0.5283], ["Ga", 0.667, 0.1669, 0.5272], ["Ga", 0.8342, 0.5009, 0.5279], ["Ga", 0.9992, 0.8325, 0.5276], ["Ga", 0.9986, 0.3325, 0.528], ["N", 0.0, 0.5, 0.5143], ["N", 0.1667, 0.8333, 0.5143], ["N", 0.0, 0.0, 0.5143], ["N", 0.1667, 0.3333, 0.5143], ["N", 0.3333, 0.6667, 0.5143], ["N", 0.3333, 0.1667, 0.5143], ["N", 0.5, 0.5, 0.5143], ["N", 0.6667, 0.8333, 0.5143], ["N", 0.5, 0.0, 0.5143], ["N", 0.6667, 0.3333, 0.5143], ["N", 0.8333, 0.6667, 0.5143], ["N", 0.8333, 0.1667, 0.5143], ["Ga", 0.0, 0.5, 0.4738], ["Ga", 0.1667, 0.8333, 0.4738], ["Ga", 0.0, 0.0, 0.4738], ["Ga", 0.1667, 0.3333, 0.4738], ["Ga", 0.3333, 0.6667, 0.4738], ["Ga", 0.3333, 0.1667, 0.4738], ["Ga", 0.5, 0.5, 0.4738], ["Ga", 0.6667, 0.8333, 0.4738], ["Ga", 0.5, 0.0, 0.4738], ["Ga", 0.6667, 0.3333, 0.4738], ["Ga", 0.8333, 0.6667, 0.4738], ["Ga", 0.8333, 0.1667, 0.4738], ["N", 0.1667, 0.6667, 0.4605], ["N", 0.3333, 1.0, 0.4605], ["N", 0.1667, 0.1667, 0.4605], ["N", 0.3333, 0.5, 0.4605], ["N", 0.5, 0.8333, 0.4605], ["N", 0.5, 0.3333, 0.4605], ["N", 0.6667, 0.6667, 0.4605], ["N", 0.8333, 1.0, 0.4605], ["N", 0.6667, 0.1667, 0.4605], ["N", 0.8333, 0.5, 0.4605], ["N", 0.0, 0.8333, 0.4605], ["N", 1.0, 0.3333, 0.4605], ["Ga", 0.1667, 0.6667, 0.4199], ["Ga", 0.3333, 1.0, 0.4199], ["Ga", 0.1667, 0.1667, 0.4199], ["Ga", 0.3333, 0.5, 0.4199], ["Ga", 0.5, 0.8333, 0.4199], ["Ga", 0.5, 0.3333, 0.4199], ["Ga", 0.6667, 0.6667, 0.4199], ["Ga", 0.8333, 1.0, 0.4199], ["Ga", 0.6667, 0.1667, 0.4199], ["Ga", 0.8333, 0.5, 0.4199], ["Ga", 0.0, 0.8333, 0.4199], ["Ga", 1.0, 0.3333, 0.4199], ["N", 0.0, 0.5, 0.4067], ["N", 0.1667, 0.8333, 0.4067], ["N", 0.0, 0.0, 0.4067], ["N", 0.1667, 0.3333, 0.4067], ["N", 0.3333, 0.6667, 0.4067], ["N", 0.3333, 0.1667, 0.4067], ["N", 0.5, 0.5, 0.4067], ["N", 0.6667, 0.8333, 0.4067], ["N", 0.5, 0.0, 0.4067], ["N", 0.6667, 0.3333, 0.4067], ["N", 0.8333, 0.6667, 0.4067], ["N", 0.8333, 0.1667, 0.4067], ["Ga", 0.0, 0.5, 0.3661], ["Ga", 0.1667, 0.8333, 0.3661], ["Ga", 0.0, 0.0, 0.3661], ["Ga", 0.1667, 0.3333, 0.3661], ["Ga", 0.3333, 0.6667, 0.3661], ["Ga", 0.3333, 0.1667, 0.3661], ["Ga", 0.5, 0.5, 0.3661], ["Ga", 0.6667, 0.8333, 0.3661], ["Ga", 0.5, 0.0, 0.3661], ["Ga", 0.6667, 0.3333, 0.3661], ["Ga", 0.8333, 0.6667, 0.3661], ["Ga", 0.8333, 0.1667, 0.3661], ["N", 0.1667, 0.6667, 0.3529], ["N", 0.3333, 1.0, 0.3529], ["N", 0.1667, 0.1667, 0.3529], ["N", 0.3333, 0.5, 0.3529], ["N", 0.5, 0.8333, 0.3529], ["N", 0.5, 0.3333, 0.3529], ["N", 0.6667, 0.6667, 0.3529], ["N", 0.8333, 1.0, 0.3529], ["N", 0.6667, 0.1667, 0.3529], ["N", 0.8333, 0.5, 0.3529], ["N", 0.0, 0.8333, 0.3529], ["N", 1.0, 0.3333, 0.3529], ["H", 0.3333, 1.0, 0.3317], ["H", 0.1667, 0.1667, 0.3317], ["H", 0.3333, 0.5, 0.3317], ["H", 0.5, 0.8333, 0.3317], ["H", 0.6667, 0.6667, 0.3317], ["H", 0.6667, 0.1667, 0.3317], ["H", 0.8333, 0.5, 0.3317], ["H", 0.0, 0.8333, 0.3317], ["H", 1.0, 0.3333, 0.3317], ["Ga", 0.9985, 0.5005, 0.0001], ["Ga", 0.1726, 0.8292, 0.9975], ["Ga", 0.9994, 0.0007, 0.9973], ["Ga", 0.1688, 0.3342, 0.0064], ["Ga", 0.3287, 0.6622, 0.0006], ["Ga", 0.3368, 0.1665, 0.0013], ["Ga", 0.5077, 0.5053, 0.0001], ["Ga", 0.6661, 0.8382, 0.0023], ["Ga", 0.502, 0.9981, 0.003], ["Ga", 0.6654, 0.3317, 0.0004], ["Ga", 0.8362, 0.6734, 0.0008], ["Ga", 0.8342, 0.1665, 0.9997], ["N", 0.1632, 0.6632, 0.014], ["N", 0.3326, 0.9968, 0.0136], ["N", 0.1672, 0.1651, 0.0126], ["N", 0.3382, 0.4994, 0.0136], ["N", 0.4952, 0.8287, 0.0145], ["N", 0.5025, 0.3366, 0.0136], ["N", 0.6724, 0.6735, 0.0137], ["N", 0.8371, 0.0029, 0.0134], ["N", 0.669, 0.1681, 0.0143], ["N", 0.8294, 0.5028, 0.0127], ["N", 0.0059, 0.8361, 0.0109], ["N", 0.0017, 0.3347, 0.0137], ["Ga", 0.1661, 0.6667, 0.0538], ["Ga", 0.3325, 0.9985, 0.0539], ["Ga", 0.1665, 0.1647, 0.0541], ["Ga", 0.3355, 0.5015, 0.0545], ["Ga", 0.4991, 0.8326, 0.0546], ["Ga", 0.5008, 0.334, 0.0539], ["Ga", 0.6678, 0.6675, 0.0542], ["Ga", 0.8346, 0.001, 0.0537], ["Ga", 0.6673, 0.1672, 0.0543], ["Ga", 0.8325, 0.5003, 0.0538], ["Ga", 0.0017, 0.8341, 0.0529], ["Ga", 0.9988, 0.3336, 0.0545], ["N", 0.0, 0.5, 0.0671], ["N", 0.1667, 0.8333, 0.0671], ["N", 0.0, 0.0, 0.0671], ["N", 0.1667, 0.3333, 0.0671], ["N", 0.3333, 0.6667, 0.0671], ["N", 0.3333, 0.1667, 0.0671], ["N", 0.5, 0.5, 0.0671], ["N", 0.6667, 0.8333, 0.0671], ["N", 0.5, 0.0, 0.0671], ["N", 0.6667, 0.3333, 0.0671], ["N", 0.8333, 0.6667, 0.0671], ["N", 0.8333, 0.1667, 0.0671], ["Ga", 0.0, 0.5, 0.1076], ["Ga", 0.1667, 0.8333, 0.1076], ["Ga", 0.0, 0.0, 0.1076], ["Ga", 0.1667, 0.3333, 0.1076], ["Ga", 0.3333, 0.6667, 0.1076], ["Ga", 0.3333, 0.1667, 0.1076], ["Ga", 0.5, 0.5, 0.1076], ["Ga", 0.6667, 0.8333, 0.1076], ["Ga", 0.5, 0.0, 0.1076], ["Ga", 0.6667, 0.3333, 0.1076], ["Ga", 0.8333, 0.6667, 0.1076], ["Ga", 0.8333, 0.1667, 0.1076], ["N", 0.1667, 0.6667, 0.1209], ["N", 0.3333, 1.0, 0.1209], ["N", 0.1667, 0.1667, 0.1209], ["N", 0.3333, 0.5, 0.1209], ["N", 0.5, 0.8333, 0.1209], ["N", 0.5, 0.3333, 0.1209], ["N", 0.6667, 0.6667, 0.1209], ["N", 0.8333, 1.0, 0.1209], ["N", 0.6667, 0.1667, 0.1209], ["N", 0.8333, 0.5, 0.1209], ["N", 0.0, 0.8333, 0.1209], ["N", 1.0, 0.3333, 0.1209], ["Ga", 0.1667, 0.6667, 0.1614], ["Ga", 0.3333, 1.0, 0.1614], ["Ga", 0.1667, 0.1667, 0.1614], ["Ga", 0.3333, 0.5, 0.1614], ["Ga", 0.5, 0.8333, 0.1614], ["Ga", 0.5, 0.3333, 0.1614], ["Ga", 0.6667, 0.6667, 0.1614], ["Ga", 0.8333, 1.0, 0.1614], ["Ga", 0.6667, 0.1667, 0.1614], ["Ga", 0.8333, 0.5, 0.1614], ["Ga", 0.0, 0.8333, 0.1614], ["Ga", 1.0, 0.3333, 0.1614], ["N", 0.0, 0.5, 0.1747], ["N", 0.1667, 0.8333, 0.1747], ["N", 0.0, 0.0, 0.1747], ["N", 0.1667, 0.3333, 0.1747], ["N", 0.3333, 0.6667, 0.1747], ["N", 0.3333, 0.1667, 0.1747], ["N", 0.5, 0.5, 0.1747], ["N", 0.6667, 0.8333, 0.1747], ["N", 0.5, 0.0, 0.1747], ["N", 0.6667, 0.3333, 0.1747], ["N", 0.8333, 0.6667, 0.1747], ["N", 0.8333, 0.1667, 0.1747], ["Ga", 0.0, 0.5, 0.2153], ["Ga", 0.1667, 0.8333, 0.2153], ["Ga", 0.0, 0.0, 0.2153], ["Ga", 0.1667, 0.3333, 0.2153], ["Ga", 0.3333, 0.6667, 0.2153], ["Ga", 0.3333, 0.1667, 0.2153], ["Ga", 0.5, 0.5, 0.2153], ["Ga", 0.6667, 0.8333, 0.2153], ["Ga", 0.5, 0.0, 0.2153], ["Ga", 0.6667, 0.3333, 0.2153], ["Ga", 0.8333, 0.6667, 0.2153], ["Ga", 0.8333, 0.1667, 0.2153], ["N", 0.1667, 0.6667, 0.2285], ["N", 0.3333, 1.0, 0.2285], ["N", 0.1667, 0.1667, 0.2285], ["N", 0.3333, 0.5, 0.2285], ["N", 0.5, 0.8333, 0.2285], ["N", 0.5, 0.3333, 0.2285], ["N", 0.6667, 0.6667, 0.2285], ["N", 0.8333, 1.0, 0.2285], ["N", 0.6667, 0.1667, 0.2285], ["N", 0.8333, 0.5, 0.2285], ["N", 0.0, 0.8333, 0.2285], ["N", 1.0, 0.3333, 0.2285], ["H", 0.3333, 1.0, 0.2497], ["H", 0.1667, 0.1667, 0.2497], ["H", 0.3333, 0.5, 0.2497], ["H", 0.5, 0.8333, 0.2497], ["H", 0.6667, 0.6667, 0.2497], ["H", 0.6667, 0.1667, 0.2497], ["H", 0.8333, 0.5, 0.2497], ["H", 0.0, 0.8333, 0.2497], ["H", 1.0, 0.3333, 0.2497], ["O", 0.9824, 0.8167, 0.6644], ["O", 0.8496, 0.8542, 0.7235], ["O", 0.9862, 0.1619, 0.7801], ["O", 0.5356, 0.1205, 0.7211], ["O", 0.3034, 0.9124, 0.6584], ["N", 0.8602, 0.5536, 0.7336], ["Ga", 0.7489, 0.7657, 0.7957], ["O", 0.6253, 0.0618, 0.7694], ["O", 0.1908, 0.8095, 0.9604], ["O", 0.8593, 0.9284, 0.9051], ["O", 0.8758, 0.5113, 0.7999], ["Ge", 0.9872, 0.6969, 0.8081], ["O", 0.6441, 0.3395, 0.6175], ["O", 0.6497, 0.9279, 0.7176], ["O", 0.6083, 0.1414, 0.8719], ["O", 0.3913, 0.5529, 0.6701], ["O", 0.2663, 0.3979, 0.7725], ["O", 0.3275, 0.6708, 0.8523], ["O", 0.0104, 0.0244, 0.9601], ["Ga", 0.7791, 0.179, 0.8904], ["O", 0.6529, 0.6872, 0.6842], ["Ga", 0.9982, 0.3209, 0.6346], ["O", 0.5225, 0.0086, 0.964], ["O", 0.0076, 0.009, 0.6201], ["O", 0.4297, 0.7455, 0.7585], ["N", 0.3127, 0.9103, 0.8766], ["O", 0.6745, 0.4147, 0.8624], ["N", 0.7667, 0.9256, 0.7755], ["O", 0.1469, 0.6014, 0.914], ["Ge", 0.8428, 0.3311, 0.9467], ["Ga", 0.7221, 0.2867, 0.647], ["O", 0.8875, 0.1467, 0.8681], ["Ga", 0.2396, 0.3725, 0.6771], ["O", 0.5993, 0.7372, 0.9183], ["Ge", 0.6526, 0.9868, 0.6347], ["Ga", 0.9541, 0.5238, 0.7626], ["O", 0.443, 0.0945, 0.9163], ["Ga", 0.71, 0.3235, 0.8054], ["O", 0.05, 0.3239, 0.6728], ["O", 0.8428, 0.1886, 0.9624], ["Ga", 0.1586, 0.5537, 0.8309], ["Ga", 0.9547, 0.6353, 0.6458], ["O", 0.7931, 0.2044, 0.6912], ["O", 0.8588, 0.9942, 0.6753], ["Ga", 0.9391, 0.2772, 0.8414], ["O", 0.9571, 0.4866, 0.9635], ["Ga", 0.9374, 0.0183, 0.7514], ["N", 0.5486, 0.1665, 0.667], ["Ga", 0.2728, 0.0415, 0.8932], ["O", 0.6576, 0.8514, 0.9649], ["Ge", 0.7038, 0.8171, 0.8872], ["O", 0.3727, 0.2018, 0.8724], ["Ga", 0.7788, 0.4698, 0.7003], ["O", 0.1118, 0.8183, 0.7197], ["Ge", 0.7381, 0.8573, 0.6983], ["O", 0.116, 0.6652, 0.666], ["Ga", 0.6698, 0.4934, 0.7519], ["O", 0.3655, 0.1673, 0.9643], ["O", 0.4076, 0.8205, 0.924], ["O", 0.6531, 0.0122, 0.9127], ["O", 0.1463, 0.2956, 0.6191], ["O", 0.2622, 0.6174, 0.7961], ["N", 0.5096, 0.0031, 0.6183], ["Ga", 0.6051, 0.8963, 0.7551], ["O", 0.0266, 0.4509, 0.8598], ["Ga", 0.4192, 0.5947, 0.7813], ["O", 0.0814, 0.7131, 0.7747], ["Ge", 0.5335, 0.2427, 0.8577], ["Ga", 0.2909, 0.7776, 0.7768], ["O", 0.301, 0.6256, 0.964], ["O", 0.7128, 0.6883, 0.8685], ["O", 0.1265, 0.7718, 0.6168], ["Ge", 0.2388, 0.705, 0.9408], ["Ge", 0.7469, 0.5614, 0.8831], ["O", 0.5891, 0.9232, 0.6682], ["Ga", 0.8644, 0.8421, 0.6384], ["N", 0.8049, 0.2306, 0.8145], ["O", 0.6013, 0.86, 0.8653], ["N", 0.1178, 0.7071, 0.8317], ["O", 0.3589, 0.1856, 0.7515], ["Ga", 0.9409, 0.7601, 0.7397], ["O", 0.8391, 0.7451, 0.9506], ["Ga", 0.6496, 0.4926, 0.6363], ["Ge", 0.66, 0.6374, 0.9384], ["Ge", 0.0934, 0.3422, 0.7819], ["O", 0.9985, 0.1577, 0.7233], ["O", 0.6557, 0.5159, 0.915], ["N", 0.8198, 0.6611, 0.6227], ["Ge", 0.514, 0.5042, 0.6911], ["O", 0.1887, 0.1921, 0.6672], ["Ge", 0.4228, 0.0727, 0.6395], ["Ga", 0.2242, 0.9958, 0.7395], ["O", 0.0541, 0.9465, 0.7576], ["Ga", 0.7859, 0.0954, 0.7909], ["O", 0.6416, 0.3246, 0.7699], ["O", 0.9999, 0.4755, 0.6205], ["Ga", 0.4824, 0.659, 0.6371], ["N", 0.8052, 0.1763, 0.6269], ["O", 0.5468, 0.5327, 0.9635], ["O", 0.5362, 0.2421, 0.822], ["Ga", 0.1523, 0.8815, 0.6837], ["O", 0.5114, 0.5145, 0.7595], ["N", 0.8496, 0.342, 0.9107], ["Ge", 0.9276, 0.166, 0.6923], ["O", 0.5073, 0.4012, 0.6628], ["O", 0.1175, 0.9567, 0.9143], ["O", 0.2789, 0.0628, 0.7017], ["Ga", 0.6077, 0.0575, 0.6938], ["Ga", 0.9899, 0.51, 0.8932], ["O", 0.3399, 0.4006, 0.7105], ["O", 0.4369, 0.8836, 0.8219], ["O", 0.3375, 0.9532, 0.7641], ["Ga", 0.4672, 0.2136, 0.6981], ["Ge", 0.2861, 0.8221, 0.8455], ["O", 0.7874, 0.6729, 0.7681], ["Ge", 0.4938, 0.1453, 0.9495], ["O", 0.6605, 0.2966, 0.9605], ["N", 0.3356, 0.6772, 0.6223], ["N", 0.5887, 0.4135, 0.7136], ["Ge", 0.2397, 0.7456, 0.6392], ["O", 0.1059, 0.3701, 0.8186], ["O", 0.026, 0.4133, 0.759], ["N", 0.6764, 0.8361, 0.6243], ["O", 0.5131, 0.5295, 0.6178], ["N", 0.3177, 0.1341, 0.6201], ["Ga", 0.5098, 0.1356, 0.759], ["Ga", 0.3613, 0.3491, 0.7468], ["Ge", 0.9649, 0.9152, 0.9314], ["Ge", 0.1744, 0.1526, 0.6326], ["O", 0.9225, 0.6302, 0.888], ["N", 0.8026, 0.4698, 0.663], ["Ge", 0.497, 0.7655, 0.8344], ["Ga", 0.4872, 0.9752, 0.8922], ["O", 0.8994, 0.7832, 0.8173], ["Ge", 0.572, 0.8908, 0.9403], ["N", 0.5578, 0.685, 0.8106]]}, "structure_after_r2scan": {"lattice_angstrom": [[9.567, 5.524, 0.0], [-9.567, 5.524, 0.0], [0.0, 0.0, 48.26]], "sites_fractional": [["Ga", 0.0015, 0.4985, 0.582], ["Ga", 0.1627, 0.8276, 0.5801], ["Ga", 0.9998, 0.0005, 0.5799], ["Ga", 0.167, 0.3314, 0.5795], ["Ga", 0.3319, 0.6696, 0.5828], ["Ga", 0.3368, 0.1621, 0.5808], ["Ga", 0.5004, 0.5027, 0.5804], ["Ga", 0.6674, 0.8299, 0.583], ["Ga", 0.4992, 0.9974, 0.5799], ["Ga", 0.6658, 0.3347, 0.58], ["Ga", 0.8324, 0.6658, 0.5834], ["Ga", 0.8263, 0.1687, 0.5837], ["N", 0.1659, 0.6624, 0.5672], ["N", 0.331, 0.9943, 0.5672], ["N", 0.1692, 0.1651, 0.5678], ["N", 0.3316, 0.501, 0.5686], ["N", 0.5026, 0.8309, 0.568], ["N", 0.4977, 0.3338, 0.5676], ["N", 0.6694, 0.6681, 0.5677], ["N", 0.832, 0.0029, 0.5696], ["N", 0.6662, 0.1685, 0.5673], ["N", 0.8361, 0.5019, 0.5685], ["N", 0.9975, 0.8329, 0.5682], ["N", 0.9971, 0.3282, 0.5686], ["Ga", 0.1669, 0.6656, 0.5275], ["Ga", 0.333, 0.999, 0.5272], ["Ga", 0.1673, 0.1663, 0.5273], ["Ga", 0.3335, 0.5012, 0.5279], ["Ga", 0.5005, 0.8324, 0.5279], ["Ga", 0.4997, 0.3336, 0.5275], ["Ga", 0.6679, 0.6677, 0.5278], ["Ga", 0.8321, 0.0005, 0.5284], ["Ga", 0.6672, 0.1671, 0.5274], ["Ga", 0.8343, 0.5012, 0.5281], ["Ga", 0.9991, 0.8324, 0.5278], ["Ga", 0.9986, 0.3324, 0.5279], ["N", 0.0, 0.5, 0.5143], ["N", 0.1667, 0.8333, 0.5143], ["N", 0.0, 0.0, 0.5143], ["N", 0.1667, 0.3333, 0.5143], ["N", 0.3333, 0.6667, 0.5143], ["N", 0.3333, 0.1667, 0.5143], ["N", 0.5, 0.5, 0.5143], ["N", 0.6667, 0.8333, 0.5143], ["N", 0.5, 0.0, 0.5143], ["N", 0.6667, 0.3333, 0.5143], ["N", 0.8333, 0.6667, 0.5143], ["N", 0.8333, 0.1667, 0.5143], ["Ga", 0.0, 0.5, 0.4738], ["Ga", 0.1667, 0.8333, 0.4738], ["Ga", 0.0, 0.0, 0.4738], ["Ga", 0.1667, 0.3333, 0.4738], ["Ga", 0.3333, 0.6667, 0.4738], ["Ga", 0.3333, 0.1667, 0.4738], ["Ga", 0.5, 0.5, 0.4738], ["Ga", 0.6667, 0.8333, 0.4738], ["Ga", 0.5, 0.0, 0.4738], ["Ga", 0.6667, 0.3333, 0.4738], ["Ga", 0.8333, 0.6667, 0.4738], ["Ga", 0.8333, 0.1667, 0.4738], ["N", 0.1667, 0.6667, 0.4605], ["N", 0.3333, 1.0, 0.4605], ["N", 0.1667, 0.1667, 0.4605], ["N", 0.3333, 0.5, 0.4605], ["N", 0.5, 0.8333, 0.4605], ["N", 0.5, 0.3333, 0.4605], ["N", 0.6667, 0.6667, 0.4605], ["N", 0.8333, 1.0, 0.4605], ["N", 0.6667, 0.1667, 0.4605], ["N", 0.8333, 0.5, 0.4605], ["N", 0.0, 0.8333, 0.4605], ["N", 1.0, 0.3333, 0.4605], ["Ga", 0.1667, 0.6667, 0.4199], ["Ga", 0.3333, 1.0, 0.4199], ["Ga", 0.1667, 0.1667, 0.4199], ["Ga", 0.3333, 0.5, 0.4199], ["Ga", 0.5, 0.8333, 0.4199], ["Ga", 0.5, 0.3333, 0.4199], ["Ga", 0.6667, 0.6667, 0.4199], ["Ga", 0.8333, 1.0, 0.4199], ["Ga", 0.6667, 0.1667, 0.4199], ["Ga", 0.8333, 0.5, 0.4199], ["Ga", 0.0, 0.8333, 0.4199], ["Ga", 1.0, 0.3333, 0.4199], ["N", 0.0, 0.5, 0.4067], ["N", 0.1667, 0.8333, 0.4067], ["N", 0.0, 0.0, 0.4067], ["N", 0.1667, 0.3333, 0.4067], ["N", 0.3333, 0.6667, 0.4067], ["N", 0.3333, 0.1667, 0.4067], ["N", 0.5, 0.5, 0.4067], ["N", 0.6667, 0.8333, 0.4067], ["N", 0.5, 0.0, 0.4067], ["N", 0.6667, 0.3333, 0.4067], ["N", 0.8333, 0.6667, 0.4067], ["N", 0.8333, 0.1667, 0.4067], ["Ga", 0.0, 0.5, 0.3661], ["Ga", 0.1667, 0.8333, 0.3661], ["Ga", 0.0, 0.0, 0.3661], ["Ga", 0.1667, 0.3333, 0.3661], ["Ga", 0.3333, 0.6667, 0.3661], ["Ga", 0.3333, 0.1667, 0.3661], ["Ga", 0.5, 0.5, 0.3661], ["Ga", 0.6667, 0.8333, 0.3661], ["Ga", 0.5, 0.0, 0.3661], ["Ga", 0.6667, 0.3333, 0.3661], ["Ga", 0.8333, 0.6667, 0.3661], ["Ga", 0.8333, 0.1667, 0.3661], ["N", 0.1667, 0.6667, 0.3529], ["N", 0.3333, 1.0, 0.3529], ["N", 0.1667, 0.1667, 0.3529], ["N", 0.3333, 0.5, 0.3529], ["N", 0.5, 0.8333, 0.3529], ["N", 0.5, 0.3333, 0.3529], ["N", 0.6667, 0.6667, 0.3529], ["N", 0.8333, 1.0, 0.3529], ["N", 0.6667, 0.1667, 0.3529], ["N", 0.8333, 0.5, 0.3529], ["N", 0.0, 0.8333, 0.3529], ["N", 1.0, 0.3333, 0.3529], ["H", 0.3333, 1.0, 0.3317], ["H", 0.1667, 0.1667, 0.3317], ["H", 0.3333, 0.5, 0.3317], ["H", 0.5, 0.8333, 0.3317], ["H", 0.6667, 0.6667, 0.3317], ["H", 0.6667, 0.1667, 0.3317], ["H", 0.8333, 0.5, 0.3317], ["H", 0.0, 0.8333, 0.3317], ["H", 1.0, 0.3333, 0.3317], ["Ga", 0.9982, 0.5028, 0.0007], ["Ga", 0.1705, 0.83, 0.9967], ["Ga", 0.9981, 0.9974, 0.9973], ["Ga", 0.1672, 0.3348, 0.0061], ["Ga", 0.3299, 0.6647, 0.0007], ["Ga", 0.3371, 0.168, 0.0008], ["Ga", 0.5032, 0.5037, 0.9997], ["Ga", 0.6653, 0.8366, 0.0018], ["Ga", 0.5013, 0.0004, 0.0031], ["Ga", 0.6676, 0.3345, 0.0011], ["Ga", 0.8291, 0.6701, 0.9971], ["Ga", 0.8335, 0.1669, 0.9997], ["N", 0.1643, 0.6658, 0.0138], ["N", 0.3315, 0.9978, 0.0134], ["N", 0.1662, 0.1651, 0.012], ["N", 0.3352, 0.4998, 0.0138], ["N", 0.4965, 0.832, 0.0144], ["N", 0.5022, 0.3364, 0.0137], ["N", 0.6668, 0.6709, 0.0138], ["N", 0.8378, 0.0032, 0.0131], ["N", 0.6689, 0.1689, 0.0145], ["N", 0.8301, 0.5043, 0.0129], ["N", 0.0028, 0.8334, 0.0105], ["N", 0.0005, 0.335, 0.0138], ["Ga", 0.1663, 0.6674, 0.0537], ["Ga", 0.332, 0.9984, 0.0537], ["Ga", 0.1661, 0.1645, 0.0539], ["Ga", 0.3354, 0.5016, 0.0544], ["Ga", 0.4996, 0.8329, 0.0544], ["Ga", 0.5009, 0.3343, 0.0538], ["Ga", 0.6674, 0.6671, 0.0536], ["Ga", 0.8346, 0.0007, 0.0535], ["Ga", 0.6673, 0.1674, 0.0544], ["Ga", 0.8325, 0.5014, 0.0534], ["Ga", 0.0004, 0.8326, 0.0521], ["Ga", 0.9986, 0.3337, 0.0544], ["N", 0.0, 0.5, 0.0671], ["N", 0.1667, 0.8333, 0.0671], ["N", 0.0, 0.0, 0.0671], ["N", 0.1667, 0.3333, 0.0671], ["N", 0.3333, 0.6667, 0.0671], ["N", 0.3333, 0.1667, 0.0671], ["N", 0.5, 0.5, 0.0671], ["N", 0.6667, 0.8333, 0.0671], ["N", 0.5, 0.0, 0.0671], ["N", 0.6667, 0.3333, 0.0671], ["N", 0.8333, 0.6667, 0.0671], ["N", 0.8333, 0.1667, 0.0671], ["Ga", 0.0, 0.5, 0.1076], ["Ga", 0.1667, 0.8333, 0.1076], ["Ga", 0.0, 0.0, 0.1076], ["Ga", 0.1667, 0.3333, 0.1076], ["Ga", 0.3333, 0.6667, 0.1076], ["Ga", 0.3333, 0.1667, 0.1076], ["Ga", 0.5, 0.5, 0.1076], ["Ga", 0.6667, 0.8333, 0.1076], ["Ga", 0.5, 0.0, 0.1076], ["Ga", 0.6667, 0.3333, 0.1076], ["Ga", 0.8333, 0.6667, 0.1076], ["Ga", 0.8333, 0.1667, 0.1076], ["N", 0.1667, 0.6667, 0.1209], ["N", 0.3333, 1.0, 0.1209], ["N", 0.1667, 0.1667, 0.1209], ["N", 0.3333, 0.5, 0.1209], ["N", 0.5, 0.8333, 0.1209], ["N", 0.5, 0.3333, 0.1209], ["N", 0.6667, 0.6667, 0.1209], ["N", 0.8333, 1.0, 0.1209], ["N", 0.6667, 0.1667, 0.1209], ["N", 0.8333, 0.5, 0.1209], ["N", 0.0, 0.8333, 0.1209], ["N", 1.0, 0.3333, 0.1209], ["Ga", 0.1667, 0.6667, 0.1614], ["Ga", 0.3333, 1.0, 0.1614], ["Ga", 0.1667, 0.1667, 0.1614], ["Ga", 0.3333, 0.5, 0.1614], ["Ga", 0.5, 0.8333, 0.1614], ["Ga", 0.5, 0.3333, 0.1614], ["Ga", 0.6667, 0.6667, 0.1614], ["Ga", 0.8333, 1.0, 0.1614], ["Ga", 0.6667, 0.1667, 0.1614], ["Ga", 0.8333, 0.5, 0.1614], ["Ga", 0.0, 0.8333, 0.1614], ["Ga", 1.0, 0.3333, 0.1614], ["N", 0.0, 0.5, 0.1747], ["N", 0.1667, 0.8333, 0.1747], ["N", 0.0, 0.0, 0.1747], ["N", 0.1667, 0.3333, 0.1747], ["N", 0.3333, 0.6667, 0.1747], ["N", 0.3333, 0.1667, 0.1747], ["N", 0.5, 0.5, 0.1747], ["N", 0.6667, 0.8333, 0.1747], ["N", 0.5, 0.0, 0.1747], ["N", 0.6667, 0.3333, 0.1747], ["N", 0.8333, 0.6667, 0.1747], ["N", 0.8333, 0.1667, 0.1747], ["Ga", 0.0, 0.5, 0.2153], ["Ga", 0.1667, 0.8333, 0.2153], ["Ga", 0.0, 0.0, 0.2153], ["Ga", 0.1667, 0.3333, 0.2153], ["Ga", 0.3333, 0.6667, 0.2153], ["Ga", 0.3333, 0.1667, 0.2153], ["Ga", 0.5, 0.5, 0.2153], ["Ga", 0.6667, 0.8333, 0.2153], ["Ga", 0.5, 0.0, 0.2153], ["Ga", 0.6667, 0.3333, 0.2153], ["Ga", 0.8333, 0.6667, 0.2153], ["Ga", 0.8333, 0.1667, 0.2153], ["N", 0.1667, 0.6667, 0.2285], ["N", 0.3333, 1.0, 0.2285], ["N", 0.1667, 0.1667, 0.2285], ["N", 0.3333, 0.5, 0.2285], ["N", 0.5, 0.8333, 0.2285], ["N", 0.5, 0.3333, 0.2285], ["N", 0.6667, 0.6667, 0.2285], ["N", 0.8333, 1.0, 0.2285], ["N", 0.6667, 0.1667, 0.2285], ["N", 0.8333, 0.5, 0.2285], ["N", 0.0, 0.8333, 0.2285], ["N", 1.0, 0.3333, 0.2285], ["H", 0.3333, 1.0, 0.2497], ["H", 0.1667, 0.1667, 0.2497], ["H", 0.3333, 0.5, 0.2497], ["H", 0.5, 0.8333, 0.2497], ["H", 0.6667, 0.6667, 0.2497], ["H", 0.6667, 0.1667, 0.2497], ["H", 0.8333, 0.5, 0.2497], ["H", 0.0, 0.8333, 0.2497], ["H", 1.0, 0.3333, 0.2497], ["O", 0.9888, 0.8247, 0.6645], ["O", 0.8551, 0.8585, 0.7238], ["O", 0.9968, 0.1746, 0.7797], ["O", 0.5459, 0.132, 0.7211], ["O", 0.3014, 0.9148, 0.6587], ["N", 0.8704, 0.5658, 0.733], ["Ga", 0.7588, 0.7764, 0.796], ["O", 0.6376, 0.0737, 0.7695], ["O", 0.1947, 0.8183, 0.9592], ["O", 0.8673, 0.9279, 0.9033], ["O", 0.8925, 0.5257, 0.7997], ["Ge", 0.0007, 0.7119, 0.8078], ["O", 0.6489, 0.3431, 0.6176], ["O", 0.6566, 0.9354, 0.7177], ["O", 0.6256, 0.147, 0.871], ["O", 0.3919, 0.5521, 0.6702], ["O", 0.2764, 0.4107, 0.7727], ["O", 0.3367, 0.6843, 0.8527], ["O", 0.0073, 0.0159, 0.9591], ["Ga", 0.7932, 0.1877, 0.8907], ["O", 0.6541, 0.6919, 0.6839], ["Ga", 0.9999, 0.3203, 0.6346], ["O", 0.5253, 0.022, 0.9641], ["O", 0.0085, 0.0095, 0.6199], ["O", 0.4388, 0.7544, 0.7577], ["N", 0.325, 0.9294, 0.8769], ["O", 0.7193, 0.4267, 0.8635], ["N", 0.7761, 0.9356, 0.7756], ["O", 0.1666, 0.611, 0.9135], ["Ge", 0.8512, 0.34, 0.947], ["Ga", 0.7267, 0.2897, 0.6476], ["O", 0.9093, 0.1637, 0.8689], ["Ga", 0.242, 0.3714, 0.678], ["O", 0.6088, 0.726, 0.9202], ["Ge", 0.6522, 0.9882, 0.635], ["Ga", 0.9639, 0.5357, 0.762], ["O", 0.4663, 0.1172, 0.9155], ["Ga", 0.7319, 0.3396, 0.8043], ["O", 0.0531, 0.3238, 0.6724], ["O", 0.8424, 0.192, 0.9624], ["Ga", 0.1696, 0.569, 0.831], ["Ga", 0.9572, 0.6433, 0.6469], ["O", 0.7948, 0.2061, 0.689], ["O", 0.8587, 0.9931, 0.6749], ["Ga", 0.9529, 0.2922, 0.842], ["O", 0.9709, 0.4931, 0.9636], ["Ga", 0.945, 0.0273, 0.7519], ["N", 0.5516, 0.1697, 0.6668], ["Ga", 0.3109, 0.0813, 0.8901], ["O", 0.6673, 0.8703, 0.9649], ["Ge", 0.7006, 0.8013, 0.8892], ["O", 0.4131, 0.2397, 0.8707], ["Ga", 0.7851, 0.4789, 0.7004], ["O", 0.122, 0.8312, 0.7196], ["Ge", 0.7417, 0.8599, 0.6991], ["O", 0.1147, 0.6582, 0.6652], ["Ga", 0.6807, 0.5053, 0.752], ["O", 0.3655, 0.1714, 0.9637], ["O", 0.4207, 0.8352, 0.9237], ["O", 0.6662, 0.0225, 0.9133], ["O", 0.1466, 0.2937, 0.6186], ["O", 0.2755, 0.6339, 0.7964], ["N", 0.5087, 0.0038, 0.6183], ["Ga", 0.6141, 0.9066, 0.7556], ["O", 0.0352, 0.4682, 0.8597], ["Ga", 0.4291, 0.6068, 0.7815], ["O", 0.0915, 0.726, 0.7738], ["Ge", 0.5689, 0.2635, 0.8569], ["Ga", 0.296, 0.7842, 0.7749], ["O", 0.3185, 0.6453, 0.9639], ["O", 0.7222, 0.6823, 0.8698], ["O", 0.1313, 0.7758, 0.6167], ["Ge", 0.2508, 0.7172, 0.9405], ["Ge", 0.7627, 0.5633, 0.8863], ["O", 0.5866, 0.9249, 0.6682], ["Ga", 0.8642, 0.846, 0.639], ["N", 0.8204, 0.2425, 0.8146], ["O", 0.6089, 0.8575, 0.8676], ["N", 0.135, 0.7269, 0.8308], ["O", 0.3712, 0.1969, 0.7525], ["Ga", 0.9517, 0.7711, 0.7401], ["O", 0.8036, 0.6926, 0.9601], ["Ga", 0.6529, 0.4943, 0.6372], ["Ge", 0.6463, 0.6113, 0.9411], ["Ge", 0.1031, 0.3547, 0.7823], ["O", 0.9985, 0.1608, 0.7228], ["O", 0.6562, 0.5013, 0.9162], ["N", 0.8226, 0.6662, 0.6231], ["Ge", 0.5164, 0.5079, 0.6915], ["O", 0.1865, 0.1898, 0.6673], ["Ge", 0.4237, 0.0743, 0.6398], ["Ga", 0.236, 0.0085, 0.7401], ["O", 0.0646, 0.9592, 0.7574], ["Ga", 0.7974, 0.1057, 0.7912], ["O", 0.6583, 0.3375, 0.7691], ["O", 0.0018, 0.4722, 0.6197], ["Ga", 0.4834, 0.6601, 0.6375], ["N", 0.8061, 0.1769, 0.6266], ["O", 0.5057, 0.5102, 0.9624], ["O", 0.5618, 0.2662, 0.8214], ["Ga", 0.1589, 0.9009, 0.6844], ["O", 0.5225, 0.5276, 0.7594], ["N", 0.8635, 0.3505, 0.9111], ["Ge", 0.9282, 0.1667, 0.6917], ["O", 0.5082, 0.4014, 0.6635], ["O", 0.1606, 0.0589, 0.909], ["O", 0.2883, 0.0779, 0.702], ["Ga", 0.6089, 0.0604, 0.6939], ["Ga", 0.0044, 0.5211, 0.8942], ["O", 0.3434, 0.4016, 0.711], ["O", 0.4596, 0.9041, 0.8249], ["O", 0.3492, 0.9624, 0.7635], ["Ga", 0.4777, 0.2256, 0.698], ["Ge", 0.3009, 0.8385, 0.8458], ["O", 0.7986, 0.683, 0.7687], ["Ge", 0.5021, 0.1629, 0.9493], ["O", 0.6678, 0.3091, 0.9611], ["N", 0.3381, 0.6797, 0.6222], ["N", 0.5962, 0.4228, 0.7138], ["Ge", 0.2404, 0.746, 0.6397], ["O", 0.1188, 0.3855, 0.8188], ["O", 0.0405, 0.4289, 0.759], ["N", 0.6763, 0.8383, 0.6241], ["O", 0.5164, 0.5319, 0.6181], ["N", 0.3183, 0.1346, 0.62], ["Ga", 0.5228, 0.1478, 0.7591], ["Ga", 0.372, 0.3598, 0.7478], ["Ge", 0.006, 0.9796, 0.925], ["Ge", 0.1751, 0.1526, 0.6326], ["O", 0.9382, 0.6451, 0.8936], ["N", 0.8036, 0.4746, 0.6629], ["Ge", 0.5082, 0.7761, 0.8355], ["Ga", 0.5003, 0.9841, 0.8921], ["O", 0.9128, 0.798, 0.817], ["Ge", 0.58, 0.9154, 0.9423], ["N", 0.568, 0.6979, 0.8107]]}, "definitions": "The barrier for holes is the channel's valence edge less the insulator's, and that for electrons is the insulator's conduction edge less the channel's. By our own rule, the glass's valence edge passes over one filled level for every 20 anions, which in oxides usually puts it 0.2 to 0.7 eV under the highest, and with nitrogen can put it further. Its conduction edge passes over up to as many empty levels that are spread over fewer than ten atoms.", "run_times": ["r²SCAN and HSE06 on the channel's crystal (4 atoms): 11 s on 16 vCPUs (Intel Xeon).", "melt, quench and vibrations of the glass with PET-MAD, 6 runs (122 atoms): 2,228 to 2,553 s each on 4 vCPUs (AMD EPYC).", "r²SCAN relaxation of the glass in the DFT code, 6 runs (122 atoms): 348 to 610 s each on 16 vCPUs (Intel Xeon).", "levels of the glass in the DFT code, once with HSE06 and twice with dielectric-dependent PBE0, 6 runs (122 atoms): 679 to 1,600 s each on 16 vCPUs (Intel Xeon).", "melt and quench of the insulator on the channel with PET-MAD, 10 runs (304 atoms): 1,216 to 1,947 s each on 16 vCPUs (AMD EPYC).", "r²SCAN relaxation of the stack in the DFT code, 10 runs (394 atoms): 496 to 2,121 s each on 16 vCPUs (Intel Xeon)."]}